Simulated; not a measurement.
{"formula": "V3Mn2Al", "space_group": "P4mm", "property": "orbital make-up of the electronic states", "method": {"name": "r²SCAN, with Löwdin's projections of the states", "program": "our DFT code", "known_error": "In our tests on 61 crystals, our DFT code and VASP agreed within 0.05 eV on a centre and 1 point on a share nine times in ten, but another choice of orbitals often changes a share by 10 to 60% of itself, and typically moves a centre by 0.1 eV, or by 0.3 for an early metal's d and 0.7 for a metal's p."}, "notes": ["Our DFT code projects the states on free atoms' orbitals, made orthogonal by Löwdin's method, and our own script averages over energy, so counts and shares are approximate.", "A shell's centre is the mean energy of the middle 80% of its filled states, over all its element's atoms, and its marks are the means around their 10% and 90% points. Its count includes its share of the bonds, so a formally empty shell has one too.", "Energies are from the Fermi level, and states are counted down to −12 eV, or −17 for V 3d and Al 3p. A shell may have gaps between its marks, so its centre is a mean and needn't be a level. Weight in a distant band can pull a mark far out, and the centre too.", "Densities of states are of both spins, and are converged to about 5%, except beside narrow peaks and in dips. Those at the Fermi level are averaged over about 0.1 eV, so beside a steep edge they take in its tail.", "The rest of the states lies in shells that aren't named, such as most elements' outer s, or in no orbital, as between the atoms. Most metals' empty p shells aren't projected on, so their neighbours' counts and shares take in part of that weight.", "The remaining notes are on the crystal's structure and ground state.", "r²SCAN can give a metal moments that are too large, or that the real one lacks, and can choose the wrong order.", "r²SCAN's large moments on V made several metals' volumes over 5% too large in our tests."], "structure": {"cell": {"a": 3.009, "c": 8.941}, "sites": [["V", "1a", 0, 0, 0], ["V", "1a", 0, 0, 0.3219], ["V", "1b", 0.5, 0.5, 0.4929], ["Mn", "1a", 0, 0, 0.6462], ["Mn", "1b", 0.5, 0.5, 0.1555], ["Al", "1b", 0.5, 0.5, 0.8186]], "relaxed_in": "r²SCAN", "starting_structure": "a calculated one from the Open Quantum Materials Database"}, "values": {"filled_shells": {"V 3d": {"electrons_per_atom": 4.0, "centre_eV": -1.59, "lower_mark_eV": -3.4, "upper_mark_eV": -0.4}, "Mn 3d": {"electrons_per_atom": 5.8, "centre_eV": -2.36, "lower_mark_eV": -3.7, "upper_mark_eV": -0.8}, "Al 3p": {"electrons_per_atom": 2.6, "centre_eV": -3.29, "lower_mark_eV": -6.7, "upper_mark_eV": -0.9}}, "states_at_the_fermi_level_per_eV_per_atom": 0.65, "mean_states_per_eV_per_atom_in_ranges_from_the_fermi_level": {"−1.5 to 0 eV": 1.14, "−0.3 to 0 eV": 0.81, "0 to 0.3 eV": 0.6, "0 to 1.5 eV": 0.67}, "shares_at_the_fermi_level_percent": {"V 3d": 62, "Mn 3d": 22, "Al 3p": 4, "the rest": 12}, "states_at_the_fermi_level_per_eV_per_atom_of_its_element": {"V 3d": 0.81, "Mn 3d": 0.44, "Al 3p": 0.15}}, "ground_state": {"method": "r²SCAN", "program": "our DFT code", "energy_above_hull_meV_per_atom": 82, "magnetic_order": "ferrimagnetic"}, "notes_on_the_results": {"notes": ["Within 1.5 eV of the Fermi level the density of states, per eV and atom and averaged over about 0.1 eV, is highest (1.45) at −1.10 eV. Within 1.5 eV of the Fermi level it is lowest (0.35) at +0.55 eV."]}, "run_times": {"this_property": ["Our DFT code, r²SCAN single point with density of states (6 atoms, 576 k-points, 3,872-point k-mesh for the density of states, spin-polarised): 41 s on 16 vCPUs (AMD EPYC)."]}}